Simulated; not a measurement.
{"formula": "PbCu2GeS4", "space_group": "I-42m", "property": "orbital make-up of the electronic states", "method": {"name": "r²SCAN, with Löwdin's projections of the states", "program": "our DFT code", "known_error": "In our tests on 61 crystals, our DFT code and VASP agreed within 0.05 eV on a centre and 1 point on a share nine times in ten, but another choice of orbitals often changes a share by 10 to 60% of itself, and typically moves a centre by 0.1 eV, or by 0.3 for an early metal's d and 0.7 for a metal's p."}, "notes": ["Our DFT code projects the states on free atoms' orbitals, made orthogonal by Löwdin's method, and our own script averages over energy, so counts and shares are approximate.", "A shell's centre is the mean energy of the middle 80% of its filled states, over all its element's atoms, and its marks are the means around their 10% and 90% points. Its count includes its share of the bonds, so a formally empty shell has one too.", "Energies are from the valence-band top, and states are counted down to −12 eV, or −17 for Pb 6s, Pb 6p, Ge 4s, Ge 4p and S 3p. A shell may have gaps between its marks, so its centre is a mean and needn't be a level. Weight in a distant band can pull a mark far out, and the centre too.", "The shares of the highest filled and the lowest empty state are means over any states that are degenerate with them. Those within 0.3 eV can differ, since a flatter band nearby can outweigh that state.", "The rest of the states lies in shells that aren't named, such as most elements' outer s, or in no orbital, as between the atoms. Most metals' empty p shells aren't projected on, so their neighbours' counts and shares take in part of that weight.", "These states are calculated without spin–orbit coupling, which would split Pb 6p.", "The remaining notes are on the crystal's structure and ground state.", "r²SCAN puts Cu's and Ag's filled d levels too high, so such a compound's gap is typically 0.6 to 1.1 eV too narrow, and can close.", "With spin–orbit coupling a gap in r²SCAN is usually too narrow, so it needn't be nearer the real one than the gap without."], "structure": {"cell": {"a": 6.025, "c": 9.245}, "sites": [["Pb", "2a", 0, 0, 0], ["Cu", "4d", 0, 0.5, 0.25], ["Ge", "2b", 0, 0, 0.5], ["S", "8i", 0.2054, 0.2054, 0.3503]], "relaxed_in": "r²SCAN", "starting_structure": "a calculated one from the Alexandria database"}, "values": {"filled_shells": {"Pb 6s": {"electrons_per_atom": 2.0, "centre_eV": -7.86, "lower_mark_eV": -10.0, "upper_mark_eV": -2.2}, "Pb 6p": {"electrons_per_atom": 1.5, "centre_eV": null, "lower_mark_eV": null, "upper_mark_eV": -1.6}, "Cu 3d": {"electrons_per_atom": 9.8, "centre_eV": -1.84, "lower_mark_eV": -3.7, "upper_mark_eV": -0.8}, "Ge 4s": {"electrons_per_atom": 1.2, "centre_eV": -10.99, "lower_mark_eV": -15.3, "upper_mark_eV": -5.9}, "Ge 4p": {"electrons_per_atom": 2.2, "centre_eV": null, "lower_mark_eV": null, "upper_mark_eV": -2.6}, "S 3p": {"electrons_per_atom": 4.7, "centre_eV": -3.92, "lower_mark_eV": -6.7, "upper_mark_eV": -1.0}}, "shares_within_0.3_eV_of_the_valence_band_top_percent": {"S 3p": 47, "Cu 3d": 45, "Pb 6s": 2, "Pb 6p": 1, "Ge 4p": 1, "the rest": 4}, "shares_within_0.3_eV_of_the_conduction_band_bottom_percent": {"Pb 6p": 46, "S 3p": 22, "Ge 4s": 12, "Ge 4p": 4, "Cu 3d": 3, "the rest": 14}, "shares_of_the_highest_filled_state_percent": {"S 3p": 55, "Cu 3d": 38, "Pb 6s": 3, "Pb 6p": 1, "the rest": 3}, "shares_of_the_lowest_empty_state_percent": {"Pb 6p": 38, "S 3p": 30, "Ge 4s": 19, "Cu 3d": 2, "the rest": 11}}, "ground_state": {"method": "r²SCAN", "program": "our DFT code", "energy_above_hull_meV_per_atom": 66, "magnetic_order": "none"}, "notes_on_the_results": {"notes": ["Part of Pb 6p lies far down, among the s bands, which pull its lower mark down to −12.9 eV, and can pull its centre too, which comes out at −4.72 eV, so neither is given as a value.", "Part of Ge 4p lies far down, among the s bands, which pull its lower mark down to −13.9 eV, and can pull its centre too, which comes out at −7.35 eV, so neither is given as a value."]}, "run_times": {"this_property": ["Our DFT code, r²SCAN single point with density of states (8 atoms, 6×6×6 k-mesh, 12×12×12 k-mesh for the density of states): 23 s on 16 vCPUs (Intel Xeon)."]}}